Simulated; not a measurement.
{"formula": "P2Se5", "space_group": "P2_1/c", "property": "the gap in a hybrid that is tuned to an exact condition in this crystal", "method": {"name": "an optimally tuned hybrid, starting from the crystal as relaxed in r²SCAN+rVV10", "program": "Our DFT code; Quantum ESPRESSO 7.5 and the patched development version 8.0dev_s227 for the tuning; Wannier90 4.0.3", "run_in": "an optimally tuned hybrid with spin–orbit coupling", "in_general": "It is a PBE-based variant of Wing et al.'s hybrid (arXiv:2012.03278). Exact exchange has a share 1/ε∞ at long range. At short range it is tuned until removing an electron from a valence Wannier function costs its level's depth. Elements beyond Ni bring spin–orbit coupling. On 16 simple solids' measured cells, ours missed measured gaps by 0.13 eV on average, 0.4 at worst, allowing for omitted zero-point motion. Quantum ESPRESSO gives the energies, Wannier90 the function, pydefect the images' term and our DFT code the bands. Our own scripts find the share and the function's level and spread, and take spin–orbit coupling and off-mesh edges from a simpler hybrid.", "caveats": ["With r²SCAN's permittivity in place of a hybrid's, this version's gaps lay 0.1 eV under the published method's on average in 16 solids, and 0.3 eV under at most."]}, "notes": ["The crystal as relaxed in r²SCAN+rVV10 was calculated, with no atom moved, in a hybrid based on PBE whose share of exact exchange changes smoothly with the distance between electrons, from one value to another, and is half-way at 1.3 Å. That distance, set by a range parameter of 0.2 per bohr, is held fixed. Quantum ESPRESSO and Wannier90 tuned the share, and our DFT code gave the bands."], "structure": {"cell": {"a": 6.954, "b": 20.427, "c": 5.768, "beta": 113.88}, "sites": [["P", "4e", 0.2228, 0.0475, 0.2989], ["P", "4e", 0.2289, 0.1661, 0.7131], ["Se", "4e", 0.0563, 0.692, 0.1417], ["Se", "4e", 0.0667, 0.6058, 0.432], ["Se", "4e", 0.2303, 0.055, 0.693], ["Se", "4e", 0.4906, 0.6916, 0.872], ["Se", "4e", 0.4885, 0.6053, 0.157]], "relaxed_in": "r²SCAN+rVV10", "starting_structure": "a measured one from the Crystallography Open Database"}, "values": {"band_gap_by_the_optimally_tuned_hybrid_in_eV": 2.4, "excess_of_the_least_direct_gap_over_the_band_gap_by_the_optimally_tuned_hybrid_in_eV": 0, "tuned_share_of_exact_exchange_at_short_range_in_%": 32.2, "spread_of_the_Wannier_function_that_it's_tuned_on_in_Å²": 2.16}, "notes_on_the_results": {"notes": ["At long range the share is 14.6%, the inverse of the electronic permittivity, which by perturbation theory in r²SCAN is 6.84, the mean of the principal values 6.46, 6.97 and 7.09.", "The share at short range was tuned on a Wannier function of the topmost isolated valence bands (13 per formula unit). Of the functions nearest to Se, which make up 99% of the levels near the valence top, it had the highest mean level in a first trial. Its centre is at Se, and its spread is 2.16 Å².", "In exact theory, taking an electron out of the highest filled level costs just that level's depth. A solid's bands are too spread out to show whether a hybrid obeys this, so it is asked of the function. In a cell of 84 atoms, with 0.18 eV added for the hole's periodic images, taking the electron out cost 0.12 eV more than the depth at a share of 26%, and 0.02 eV more than the depth at a share of 31%. A straight line through those gives the tuned share, 32.2%. An error of a tenth in the images' term would move that by 1.0 points.", "Band gap in the tuned hybrid, with spin–orbit coupling: 2.40 eV, direct, at a point near k = (0, 0, 0.45). Without the coupling the band gap is 2.41 eV. The change that the coupling makes was found on a coarser k-mesh. Here k is in the reciprocal axes of the conventional cell."]}, "run_times": {"this_calculation": ["Our DFT code, r²SCAN DFPT permittivity and Born charges with their ground state (28 atoms, 48 k-points, further k-points of its own for the field's response): 2.8 min on 16 vCPUs (AMD EPYC).", "pydefect, image-charge correction: 2 s on 4 vCPUs (Intel Xeon).", "Our DFT code, PBE0 single point with band energies, 2 runs (28 atoms): 5.6 min (9 k-points, bands at 12 k-points) and 9.2 min (12 k-points, bands at 11 k-points) on 32 vCPUs (AMD EPYC).", "Our DFT code, range-separated hybrid single point, 2 runs (28 atoms): 99 s (12 k-points) and 2.0 min (9 k-points) on 32 vCPUs (AMD EPYC).", "Our DFT code, r²SCAN+SOC single point with band energies (28 atoms, 10 k-points, with a search for the band edges over many further k-points): 80 s on 16 vCPUs (Intel Xeon).", "Our DFT code, PBE0+SOC single point with band energies (28 atoms, 9 k-points, bands at 5 k-points): 94 min on 8 vCPUs (AMD EPYC)."]}}